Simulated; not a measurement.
{"formula": "SnSO4", "space_group": "P-1", "property": "surface energy and band edges", "of": {"face": "(0 0 1)", "termination": "half a plane of O, with S at 1.35 Å beneath it as cut"}, "method": {"name": "r²SCAN+rVV10 on a slab, with HSE06 for the band edges that are marked so", "program": "dft", "known_error": "In our tests on ten faces, ionisation energies were on average 0.4 eV off in HSE06 and 0.8 in r²SCAN, and up to 1.1 and 1.7 too low (MgO), and seven faces' affinities 0.3 and 0.4 eV off on average, and up to 0.9 and 1.2; the surface energy is untested."}, "notes": ["The band edges are the crystal's own, and leave out the face's states in the gap.", "Layers, chains or molecules can stay where the learned potential left them, with forces under the limit, so the outer atoms' moves are unsure.", "The cut leaves half of one plane on each side, and a face that ends in a whole plane can have very different values.", "The cut breaks 8.4 Sn–O (2.17 Å) bonds per nm², for the two new faces together.", "The slab is bare and stoichiometric. A learned potential (PET-OMat) chose its cut and starting positions, from which r²SCAN+rVV10 relaxed it, with its middle held. A reconstruction may have been missed.", "The values leave out spin–orbit coupling.", "The remaining notes are on the crystal's structure and ground state.", "The gap in r²SCAN+rVV10 is typically 20 to 30% too narrow, by our tests."], "caution": "Some of these results are doubtful; see the notes after them.", "structure": {"cell": {"a": 4.79, "b": 4.966, "c": 7.246, "alpha": 96.71, "beta": 100.67, "gamma": 88.03}, "sites": [["Sn", "2i", 0.2298, 0.6949, 0.6991], ["S", "2i", 0.257, 0.8122, 0.191], ["O", "2i", 0.0346, 0.1766, 0.7708], ["O", "2i", 0.2642, 0.6764, 0.9999], ["O", "2i", 0.359, 0.0962, 0.2096], ["O", "2i", 0.4431, 0.6576, 0.3305]], "relaxed_in": "r²SCAN+rVV10", "starting_structure": "a calculated one from the Materials Project", "slab": {"atoms": 36, "thickness_A": 21.2, "surface_cell": {"a": 4.79, "b": 4.97, "gamma": 92.0}}}, "values": {"surface_energy_J_per_m2": 0.4, "ionisation_energy_eV": 6.62, "electron_affinity_eV": 2.86, "ionisation_energy_hse06_eV": 7.01, "electron_affinity_hse06_eV": 2.54, "gap_at_face_eV": 3.32, "empty_surface_states_below_conduction_bottom_eV": 0.45, "tensile_surface_stress_averaged_over_directions_N_per_m": 0.6, "outer_atoms_move_out_from_slab_middle_A": {"O": -0.52}}, "ground_state": {"method": "r²SCAN+rVV10", "program": "dft", "energy_above_hull_meV_per_atom": 72, "magnetic_order": "none"}, "notes_on_the_results": {"notes": ["The surface stress isn't converged with thickness: a thinner slab gives 0.8 N/m.", "Another cut of this face gives 0.17 J/m².", "The remaining notes are on the crystal's structure and ground state.", "The crystal's relaxation began in space group P-1 with 24 atoms in the primitive cell, and ended within 0.03 Å of a smaller cell in that group.", "Another structure of this formula, a measured one (COD 2106908) in space group Pnma, lies 18 meV per atom below the crystal."]}, "run_times": {"this_property": ["The learned potential PET-OMat, first guess at the structure, which DFT may not use (12 atoms): 14 s on 4 vCPUs (AMD EPYC).", "The learned potential PET-OMat, screening and relaxations of candidate slabs, 3 runs (at most 128 atoms): from 81 s (1 face) to 6.9 min (14 faces) on 16 vCPUs (Intel Xeon), summing to 10 min.", "r²SCAN+rVV10 relaxation in a fixed cell, 8 runs (cell with vacuum): from 18 s (24 atoms, 16 k-points, 9 steps) to 58 s (60 atoms, 12 k-points, 12 steps) on 16 vCPUs, summing to 5.0 min.", "r²SCAN+rVV10 single point, 11 runs: from 5 s (12 atoms, 105 k-points) to 27 s (60 atoms, 15 k-points, cell with vacuum) on 16 vCPUs (AMD EPYC), summing to 2.5 min.", "r²SCAN+rVV10 single point, 4 runs: from 12 s (12 atoms, 100 k-points) to 20 s (24 atoms, 9 k-points, cell with vacuum) on 4 vCPUs (AMD EPYC), summing to 63 s.", "r²SCAN+rVV10 single point with band energies, 4 runs (cell with vacuum): from 29 s (60 atoms, 15 k-points, bands at 29 k-points) to 59 s (60 atoms, 15 k-points, bands at 22 k-points) on 16 vCPUs (AMD EPYC), summing to 2.6 min.", "r²SCAN+rVV10 single point with band energies, 2 runs (12 atoms, bands at 1 k-point): 7 s (36 k-points) and 9 s (54 k-points) on 4 vCPUs (AMD EPYC).", "HSE06 single point with band energies (12 atoms, 36 k-points, bands at 5 k-points): 15 s on 16 vCPUs (AMD EPYC).", "HSE06 single point, 4 runs (cell with vacuum): from 93 s (24 atoms, 9 k-points) to 6.3 min (36 atoms, 6 k-points) on 16 vCPUs (AMD EPYC), summing to 16 min.", "Together these used 9.7 vCPU-hours.", "These runs were for 4 cuts of its faces together."]}}